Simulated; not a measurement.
{"formula": "NiCu4Zn4", "space_group": "I4/mmm", "property": "optical response and colour of a metal", "method": {"name": "r²SCAN", "program": "dft", "known_error": "In our tests on 21 metals, its reflectance near 633 nm missed the measured one by 4 percentage points in the median, but by 19 to 28 in copper, TiN and AuAl₂, and in an earlier test by 38 in VN."}, "notes": ["The spectrum is that of independent particles, without local fields or spin–orbit coupling. The free electrons' damping isn't calculated, but taken as 0.1 eV. The transitions between bands are smeared by 0.1 eV, and their lifetimes, which would smooth peaks and dips, are left out.", "A reflectance is a flat surface's at normal incidence, and the colour is that of its mirror reflection in daylight. They and ε are means over polarisations. The film is free-standing and has that mean ε, and the sunlight is AM1.5G. The sphere is far smaller than the wavelength, and a value for a range is a mean over photon energy.", "r²SCAN puts the filled d bands of Cu too high, so any transitions from them begin too low, in a true metal by some tenths of an eV.", "The lowest plasmon is taken as the first energy at which ε₁ rises through zero with an ε₂ under 2, or under 5 if that zero is sharp. The strongest peak of energy loss can lie far higher. Over 8 eV ε₁ often grazes zero, so the plasmon can be many eV wide, and another zero could have counted. Its energy hasn't been tested against measurement."], "structure": {"cell": {"a": 7.668, "c": 3.747}, "sites": [["Ni", "2a", 0, 0, 0], ["Cu", "8h", 0.3355, 0.3355, 0], ["Zn", "8i", 0.3213, 0, 0]], "relaxed_in": "r²SCAN", "starting_structure": "a calculated one from the Alexandria database"}, "values": {"unscreened_plasma_energy_of_free_electrons_eV": 7.66, "least_unscreened_plasma_energy_over_polarisations_eV": 7.39, "polarisation_of_plasmon_and_onset": "none, as they are those of the mean ε", "lowest_plasmon_eV": 11.88, "interband_onset_eV": null, "reflectance_percent": {"450 nm": 58, "550 nm": 67, "633 nm": 73, "650 nm": 73}, "permittivity_at_633_nm": {"ε1": -15, "ε2": 15}, "interband_ε2": {"0.5 eV": 62, "0.75 eV": 22, "1 eV": 15, "1.25 eV": 15, "1.5 eV": 15, "2 eV": 13, "3 eV": 9.8, "5 eV": 6.3}, "plasmonic_quality_−ε1/ε2_at_633_nm": 1.0, "colour_CIELAB": {"L*": 86, "a*": 2, "b*": 8, "C*": 8}, "sunlight_absorbed_by_an_opaque_piece_percent": 24, "daylight_through_a_10_nm_film_percent": 30, "width_of_hyperbolic_range_eV": 0.0, "absorption_of_a_small_sphere_in_water_um2_per_um3": {"400 to 700 nm": 19, "700 to 1350 nm": 3.1}, "mean_interband_ε2_from_800_to_2500_nm": 21}, "ground_state": {"method": "r²SCAN", "program": "dft", "energy_above_hull_meV_per_atom": 43, "magnetic_order": "none"}, "notes_on_the_results": {"notes": ["The free electrons' plasma energy is 7.66 eV (7.8 across c and 7.4 along c). With the transitions between bands, the lowest plasmon lies at 11.88 eV, where the mean ε₁ rises through zero and ε₂, with the free electrons' part, is 1.5.", "Up to 8 eV, the mean ε₂ of the transitions between bands has a local peak of 10 at 4.2 eV. It is already over 1 at 0.3 eV, the lowest energy that is looked at, so no onset is given. A clear window, in which it stays under 1 just above the plasmon, is looked for only where the plasmon lies under 5 eV.", "At 633 nm, depending on the polarisation, it reflects 74% across c and 70% along c, a contrast of 4 points.", "Between 0.5 and 5 eV, a small sphere of it in water absorbs with its most prominent peak at 3.89 eV, where its cross-section for each volume is 55 μm² per μm³ and ε is −1.4 + 6.8i for the polarisation that absorbs most. By 5 eV that cross-section has risen further, to 83. The sphere's plasmon needs ε₁ near −3.5 and a small ε₂.", "From 4.03 eV to 4.18 eV, ε₁ is negative for one polarisation and positive for another. But to count as hyperbolic it has to be larger in size than ε₂ in both, and no such range is 0.05 eV wide. Within that stretch it comes nearest at 4.12 eV, where ε is −1.3 + 9.4i across c and 0.67 + 8.6i along c.", "The remaining notes are on the crystal's structure and ground state.", "Another structure of this formula, one from Alexandria in space group I4/mmm too but with its atoms arranged differently, lies 10 meV per atom below the crystal."]}, "run_times": {"this_property": ["r²SCAN single point with independent-particle optics (9 atoms, 648 k-points, 115 bands, k·p interpolation between the k-points): 2.2 min on 4 vCPUs (Intel Xeon)."]}}